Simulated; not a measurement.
{"formula": "ZrNiAl2", "space_group": "Cmcm", "property": "optical response and colour of a metal", "method": {"name": "r²SCAN", "program": "dft", "known_error": "In our tests on 21 metals, its reflectance near 633 nm missed the measured one by 4 percentage points in the median, but by 19 to 28 in copper, TiN and AuAl₂, and in an earlier test by 38 in VN."}, "notes": ["The spectrum is that of independent particles, without local fields or spin–orbit coupling. The free electrons' damping isn't calculated, but taken as 0.1 eV. The transitions between bands are smeared by 0.1 eV, and their lifetimes, which would smooth peaks and dips, are left out.", "A reflectance is a flat surface's at normal incidence, and the colour is that of its mirror reflection in daylight. They and ε are means over polarisations. The film is free-standing and has that mean ε, and the sunlight is AM1.5G. The sphere is far smaller than the wavelength, and a value for a range is a mean over photon energy.", "The lowest plasmon is taken as the first energy at which ε₁ rises through zero with an ε₂ under 2, or under 5 if that zero is sharp. The strongest peak of energy loss can lie far higher. Over 8 eV ε₁ often grazes zero, so the plasmon can be many eV wide, and another zero could have counted. Its energy hasn't been tested against measurement."], "values": {"unscreened_plasma_energy_of_free_electrons_eV": 3.44, "least_unscreened_plasma_energy_over_polarisations_eV": 3.2, "polarisation_of_plasmon_and_onset": "along b", "lowest_plasmon_eV": 17.05, "interband_onset_eV": null, "reflectance_percent": {"450 nm": 46, "550 nm": 52, "633 nm": 55, "650 nm": 55}, "permittivity_at_633_nm": {"ε1": -0.02, "ε2": 22}, "interband_ε2": {"0.5 eV": 27, "0.75 eV": 26, "1 eV": 29, "1.25 eV": 32, "1.5 eV": 29, "2 eV": 21, "3 eV": 13, "5 eV": 11}, "plasmonic_quality_−ε1/ε2_at_633_nm": 0.0, "colour_CIELAB": {"L*": 77, "a*": 1, "b*": 6, "C*": 6}, "sunlight_absorbed_by_an_opaque_piece_percent": 46, "daylight_through_a_10_nm_film_percent": 24, "width_of_hyperbolic_range_eV": 0.0, "absorption_of_a_small_sphere_in_water_um2_per_um3": {"400 to 700 nm": 15, "700 to 1350 nm": 4.3}, "mean_interband_ε2_from_800_to_2500_nm": 29}, "structure": {"cell": {"a": 4.047, "b": 9.565, "c": 6.463}, "sites": [["Zr", "4c", 0, 0.0672, 0.25], ["Ni", "4c", 0, 0.792, 0.25], ["Al", "8f", 0, 0.3576, 0.0498]], "relaxed_in": "r²SCAN", "starting_structure": "a calculated one from the Open Quantum Materials Database"}, "ground_state": {"method": "r²SCAN", "program": "dft", "energy_above_hull_meV_per_atom": 5, "magnetic_order": "none"}, "notes_on_the_results": {"notes": ["The free electrons' plasma energy is 3.44 eV (3.3 along a, 3.8 along b and 3.2 along c). The plasmon is given for light polarised along b, where the crystal conducts best. That polarisation's ε₁ first rises through zero at 0.72 eV, but with an ε₂ of 28 that is too damped to count as a plasmon. The lowest zero that is sharp, or has little loss, is the plasmon at 17.05 eV.", "Up to 8 eV, the mean ε₂ of the transitions between bands has a local peak of 32 at 1.2 eV. For light polarised along b, the ε₂ of the transitions between bands is already over 1 at 0.3 eV, the lowest energy that is looked at, so no onset is given. A clear window, in which it stays under 1 just above the plasmon, is looked for only where the plasmon lies under 5 eV.", "At 633 nm, by axis, ε is 0.58 + 16i along a, −4.3 + 28i along b and 3.7 + 23i along c. Depending on the polarisation, it reflects 49% along a, 62% along b and 54% along c, a contrast of 12 points by the unrounded values.", "The absorption of a small sphere of it in water has no strong, clear peak between 0.5 and 5 eV, but rises to 44 μm² per μm³ by 5 eV. The sphere's plasmon needs ε₁ near −3.5 and a small ε₂.", "From 1.85 eV to 3.98 eV, ε₁ is negative for one polarisation and positive for another, and that is the widest of several such stretches. But to count as hyperbolic it has to be larger in size than ε₂ in both, and no such range is 0.05 eV wide. Within that stretch it comes nearest at 3.32 eV, where ε is 5.9 + 13i along a, 1.3 + 11i along b and −3.2 + 12i along c."]}, "run_times": {"this_property": ["r²SCAN single point with independent-particle optics (8 atoms, 540 k-points, 59 empty bands, k·p interpolation between the k-points): 22 min on 4 vCPUs (AMD EPYC)."]}}